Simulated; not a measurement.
{"formula": "Mg6PdGa", "space_group": "I4/mmm", "property": "electric field gradients and quadrupole couplings", "method": {"name": "r²SCAN", "program": "dft", "known_error": "In our tests on 74 crystals, 83 quadrupole couplings of various elements lay typically 10% from the measured ones, and within 25% four times in five, though small ones can be far off."}, "caution": "Some of these results are doubtful; see the notes after them.", "values": {"sites": null}, "structure": {"cell": {"a": 4.603, "c": 14.801}, "sites": [["Mg", "4e", 0, 0, 0.2476], ["Mg", "8g", 0, 0.5, 0.1067], ["Pd", "2a", 0, 0, 0], ["Ga", "2b", 0, 0, 0.5]], "relaxed_in": "r²SCAN", "starting_structure": "a calculated one from the Alexandria database"}, "ground_state": {"method": "r²SCAN", "program": "dft", "energy_above_hull_meV_per_atom": 60, "magnetic_order": "none"}, "notes_on_the_results": {"notes": ["The gradients are for atoms at rest. Vzz is the tensor's principal value of largest size, in 10²¹ V/m², and η its asymmetry. C_Q is the size of eQVzz/h, for ⁶⁹Ga, which has spin 3/2 and Q = +171 mb (Stone, IAEA, INDC(NDS)-0833, 2021). A site's number counts its element's sites in the structure's order. None is given as a value, since a gradient at Ga didn't settle.", "The gradient at Ga didn't settle, since its Vzz of about −0.22 changes by 0.16 on a coarser mesh of k-points.", "Vzz at other sites: Mg1 +0.15, Mg2 −0.61, Pd +0.58.", "At another element's site that isn't called unsure, a coarser mesh of k-points may change the gradient by up to a quarter, or by 0.04 × 10²¹ V/m² where it is small."]}, "run_times": {"this_property": ["r²SCAN single point with electric field gradients (8 atoms, 2,700 k-points): 11 s on 16 vCPUs (AMD EPYC).", "r²SCAN single point with electric field gradients (8 atoms, 1,200 k-points): 33 s on 4 vCPUs (Intel Xeon).", "Together these used 5.1 vCPU-minutes."]}}